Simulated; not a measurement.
{"material": "HfRu on AlGaN₂(0001)", "family": "contacts to nitride semiconductors", "design": {"semiconductor": "AlGaN2", "face": "(0001)", "contact": "HfRu"}, "name": "HfRu on AlGaN₂(0001)", "semiconductor": "AlGaN2", "semiconductor_face": "(0001)", "contact": "HfRu", "contact_structure": "relaxed from COD 1538250", "contact_space_group": "Pm-3m", "spin": "none, so any magnetic order is left out", "terminating_element": null, "segregated_element": null, "method": "Periodic cells of alternating semiconductor and contact, each with two interfaces and its own orientation of the contact, which takes the strain. The learned potential PET-MAD chose each cell's endings and arrangement. Our DFT code then relaxed all but the semiconductor's middle in r²SCAN (PAW, 480 eV). A barrier joins r²SCAN's Fermi level to the bulk's HSE06 band edges through the electrostatic potential in that middle, with spin–orbit coupling in the valence edge. It is the named face's, and the interface energy is the mean of that face's and the opposite one's. The interface energy is against the bulk semiconductor and the strained contact, whose strain energy is the learned potential's, at the chemical potentials given, which are in the middle of any range that is left free, and against the pure element for any added atoms. That with no reservoir has each cell at the potentials that favour it least, of those that the two crystals allow with the difference between the two mixed elements held as given. A relaxation has settled once its forces are under 0.12 eV/Å and the next step promises under 0.03 eV, or once they are under 0.35 eV/Å and two steps have gained under 0.03 eV.", "check_against_measurements": {"summary": "This method failed its comparison with measurements on such contacts. Against published electron barriers of 13 contacts on GaN and AlN, it was 1.16 eV off (root mean square), though studies of n-type and p-type layers differ by more than that among themselves. Within one study, the difference between two contacts was 1.00 eV off, which is worse than the 0.42 eV of predicting none. AlGaN₂, BN, most compounds and interface energies are unchecked. That comparison came before the search was made to favour stoichiometric faces, and a rerun of most of its cases was still worse than predicting none. The calculated gaps of GaN and AlN are 3.15 and 5.61 eV, against a measured 3.43 (Liu et al., MRS Proceedings) and 6.02 (Physical Review B 82, 075208, 2010). So these values are this method's, and aren't known to be a real contact's.", "properties": {}}, "notes": ["across this face the ordered alloy is a stack of pure planes, and each face is tried with only three of its four endings, so which parent compound's layer the contact meets, and a surplus of up to a plane, needn't be a preference", "on this polar face the barrier is rough, as the potential's slope in the semiconductor's middle is followed in a straight line to the face", "every interface is clean and at 0 K; the search lets the outer 3 to 4 Å of each crystal mix, which for a reactive metal can take up most or all of the contact, as that may be only 11 Å thick", "the search is short and can miss the lowest arrangement, and the barriers have no image lowering or band bending", "the k-mesh is shifted to leave out the zone's centre, so states at a band's very edge aren't sampled; a negative barrier means that the Fermi level lies in the band, and its size is rough", "VASP supplied the band edges' small steps from the k-mesh to the true extrema, and the spin–orbit shift", "the two mixed elements' chemical potentials differ as the energies of formation of AlN and GaN do, or as nearly as the contact allows", "in choosing the cells, any more or less N than a stoichiometric face has was priced at whichever end of the semiconductor's range of chemical potentials favours it least", "AlGaN₂ is an ordered crystal, which stands for the alloy with equal parts", "the search could add or remove outer atoms, so the element that meets the contact needn't be the one that usually ends this face"], "caution": "Some of these results are doubtful; see the notes after them.", "electron_barrier_eV": 1.67, "hole_barrier_eV": 2.52, "hse06_band_gap_eV": 4.18, "interface_energy_J_per_m2": 1.63, "interface_energy_with_no_reservoir_J_per_m2": 1.95, "values_are": "means over the cells", "cells_without_a_result": 0, "barrier_standard_error_eV": 0.22, "barrier_standard_error_is": "from these cells' scatter", "chemical_potentials_against_the_elements_eV": {"Al": -2.6, "Ga": -0.65, "N": -0.65, "Hf": -0.86, "Ru": -0.86}, "cells": [{"contact_face": "(111)", "contact_strains_percent": [5.2, 5.2], "area_angstrom2": 60.0, "formula": "Al28Ga35Hf24N64Ru21", "electron_barrier_eV": 1.89, "hole_barrier_eV": 2.29, "interface_energy_J_per_m2": 1.5, "rough_electron_barrier_at_the_opposite_face_eV": 1.24, "k_mesh": [4, 4, 1], "largest_force_eV_per_angstrom": 0.053, "relaxation_settled": true, "thickest_mixed_layer_angstrom": 2.0, "contact_atoms": 45, "contact_atoms_over_3.6_angstrom_from_the_semiconductors": 25, "structure_from_the_learned_potential": {"lattice_angstrom": [[-1.573, 8.172, 0.0], [-6.291, -5.448, 0.0], [-2.306, -4.124, 37.448]], "species": ["Ru", "Ru", "Ru", "Hf", "Hf", "Hf", "Ru", "Ru", "Ru", "N", "Hf", "Hf", "Hf", "Hf", "N", "N", "N", "N", "N", "N", "N", "Ga", "Ga", "Ga", "Ga", "Ga", "Ga", "Ga", "N", "N", "N", "N", "N", "N", "N", "Al", "Al", "Al", "Al", "Al", "Al", "Al", "N", "N", "N", "N", "N", "N", "N", "Ga", "Ga", "Ga", "Ga", "Ga", "Ga", "Ga", "N", "N", "N", "N", "N", "N", "N", "Al", "Al", "Al", "Al", "Al", "Al", "Al", "N", "N", "N", "N", "N", "N", "N", "Ga", "Ga", "Ga", "Ga", "Ga", "Ga", "Ga", "N", "N", "N", "N", "N", "N", "N", "Al", "Al", "Al", "Al", "Al", "Al", "Al", "N", "N", "N", "N", "N", "N", "N", "Ga", "Ga", "Ga", "Ga", "Ga", "Ga", "Ga", "Al", "Al", "N", "N", "N", "N", "N", "N", "Al", "Al", "Al", "N", "Al", "Al", "N", "N", "N", "N", "N", "Hf", "Ga", "Ga", "Ga", "Ga", "Ga", "N", "N", "Hf", "Ga", "Ga", "Ru", "Ru", "Ru", "Hf", "Hf", "Hf", "Ru", "Ru", "Ru", "Hf", "Hf", "Hf", "Ru", "Ru", "Ru", "Hf", "Hf", "Hf", "Ru", "Ru", "Ru", "Hf", "Hf", "Hf", "Ru", "Ru", "Ru", "Hf", "Hf", "Hf"], "cartesian_positions_angstrom": [[-6.473, -0.115, -15.49], [-1.639, 0.845, -15.422], [-4.862, 4.5, -15.315], [-4.282, 1.662, -14.731], [-5.862, -2.832, -14.483], [-2.781, 6.321, -14.47], [-3.876, -0.684, -13.895], [-2.271, 3.432, -13.777], [-6.976, 2.514, -13.709], [-3.792, 4.903, -13.248], [-6.303, 0.013, -12.786], [-1.716, 1.132, -12.472], [-4.812, 3.284, -12.426], [-3.124, -1.838, -11.839], [-1.594, 2.598, -10.665], [-6.324, -0.012, -10.626], [-0.042, 0.068, -10.631], [-4.606, -2.689, -10.567], [-3.064, -0.047, -10.585], [-3.218, 5.501, -10.445], [-4.722, 2.721, -10.422], [-1.638, 4.465, -10.023], [-6.236, -3.599, -9.932], [-6.382, 1.831, -9.938], [-3.139, 1.778, -9.833], [-4.778, -0.837, -9.818], [-1.457, -0.863, -9.74], [-4.702, 4.521, -9.659], [-1.581, 4.519, -7.996], [-6.312, 1.81, -7.954], [-6.269, -3.612, -7.946], [-4.721, -0.892, -7.907], [-3.146, 1.799, -7.904], [-1.558, -0.898, -7.836], [-4.724, 4.532, -7.79], [-1.563, 2.727, -7.346], [-6.326, 0.001, -7.347], [-6.271, -5.423, -7.306], [-3.115, 5.438, -7.297], [-4.734, 2.688, -7.302], [-3.141, 0.0, -7.285], [-4.734, -2.71, -7.284], [-4.725, -2.714, -5.418], [-6.301, 0.0, -5.46], [-3.149, -0.001, -5.419], [-4.723, 2.711, -5.428], [0.007, 0.011, -5.43], [-1.572, 2.725, -5.456], [-3.134, 5.444, -5.424], [-6.296, -3.626, -4.747], [-1.568, 4.534, -4.751], [-4.728, -0.898, -4.748], [-6.295, 1.811, -4.75], [-1.567, -0.908, -4.752], [-3.141, 1.819, -4.752], [-4.718, 4.538, -4.757], [-6.291, -3.632, -2.798], [-1.573, 4.54, -2.798], [-4.718, -0.908, -2.798], [-6.291, 1.816, -2.798], [-1.573, -0.908, -2.798], [-3.145, 1.816, -2.798], [-4.718, 4.54, -2.798], [-4.718, -2.724, -2.226], [-6.291, 0.0, -2.226], [-3.145, 0.0, -2.226], [-4.718, 2.724, -2.226], [0.0, 0.0, -2.226], [-1.573, 2.724, -2.226], [-3.145, 5.448, -2.226], [-4.718, -2.724, -0.334], [-6.291, 0.0, -0.334], [-3.145, 0.0, -0.334], [-4.718, 2.724, -0.334], [0.0, 0.0, -0.334], [-1.573, 2.724, -0.334], [-3.145, 5.448, -0.334], [-6.291, -3.632, 0.334], [-1.573, 4.54, 0.334], [-4.718, -0.908, 0.334], [-6.291, 1.816, 0.334], [-1.573, -0.908, 0.334], [-3.145, 1.816, 0.334], [-4.718, 4.54, 0.334], [-6.291, -3.632, 2.3], [-1.573, 4.54, 2.3], [-4.718, -0.908, 2.3], [-6.291, 1.816, 2.3], [-1.573, -0.908, 2.3], [-3.145, 1.816, 2.3], [-4.718, 4.54, 2.3], [-4.718, -2.724, 2.872], [-6.291, 0.0, 2.872], [-3.145, 0.0, 2.872], [-4.718, 2.724, 2.872], [0.0, 0.0, 2.872], [-1.573, 2.724, 2.872], [-3.145, 5.448, 2.872], [-4.713, -2.716, 4.778], [-6.287, -0.005, 4.778], [-3.156, -0.002, 4.772], [-4.718, 2.726, 4.771], [-0.004, 0.001, 4.771], [-1.576, 2.725, 4.772], [-3.146, 5.448, 4.763], [-6.288, -3.626, 5.416], [-1.579, 4.544, 5.423], [-4.718, -0.907, 5.452], [-6.29, 1.816, 5.415], [-1.583, -0.911, 5.413], [-3.148, 1.813, 5.424], [-4.713, 4.542, 5.426], [-3.148, 5.461, 7.982], [-3.118, 0.013, 7.989], [-1.589, -0.911, 7.375], [-4.7, 4.539, 7.396], [-1.586, 4.549, 7.391], [-3.144, 1.809, 7.398], [-6.281, -3.628, 7.387], [-6.294, 1.815, 7.385], [-1.571, 2.731, 7.934], [-4.696, -2.753, 7.97], [-4.718, 2.723, 7.946], [-4.712, -0.905, 7.472], [-6.321, 0.008, 7.956], [-0.019, -0.007, 7.894], [-1.548, 2.728, 9.811], [-4.665, -2.814, 9.885], [-4.738, 2.719, 9.838], [-6.392, 0.035, 9.864], [-0.078, -0.035, 9.781], [-4.762, -0.905, 10.664], [-6.288, -3.703, 10.515], [-3.112, 1.953, 10.619], [-6.368, 1.865, 10.514], [-1.64, 4.486, 10.663], [-4.642, 4.469, 10.719], [-3.057, 0.045, 9.946], [-3.15, 5.503, 9.909], [-1.52, -0.899, 10.997], [-6.574, -2.36, 12.61], [-4.966, 2.062, 12.602], [-7.557, 3.123, 12.999], [-4.592, -0.594, 13.203], [-2.953, 3.784, 12.944], [-7.195, 0.35, 13.746], [-3.9, -3.254, 13.747], [-2.381, 1.171, 13.798], [-1.862, -1.516, 14.708], [-6.62, -2.416, 14.95], [-5.041, 2.147, 14.956], [-6.06, -5.125, 15.627], [-4.519, -0.587, 15.719], [-2.939, 3.949, 15.632], [-3.971, -3.297, 16.574], [-2.411, 1.21, 16.573], [-7.14, 0.317, 16.573], [-1.869, -1.501, 17.428], [-6.617, -2.412, 17.514], [-5.041, 2.15, 17.527], [-6.084, -5.136, 18.383], [-4.503, -0.588, 18.406], [-2.939, 3.957, 18.392], [-3.971, -3.294, 19.311], [-2.426, 1.225, 19.299], [-7.139, 0.309, 19.323], [-1.871, -1.501, 20.231], [-6.614, -2.415, 20.157], [-5.054, 2.152, 20.232], [-6.081, -5.16, 21.048], [-4.49, -0.57, 21.113], [-2.966, 3.957, 21.139]]}, "structure_relaxed_in_r2scan": {"lattice_angstrom": [[-1.573, 8.172, 0.0], [-6.291, -5.448, 0.0], [-2.127, -4.101, 37.411]], "species": ["Ru", "Ru", "Ru", "Hf", "Hf", "Hf", "Ru", "Ru", "Ru", "N", "Hf", "Hf", "Hf", "Hf", "N", "N", "N", "N", "N", "N", "N", "Ga", "Ga", "Ga", "Ga", "Ga", "Ga", "Ga", "N", "N", "N", "N", "N", "N", "N", "Al", "Al", "Al", "Al", "Al", "Al", "Al", "N", "N", "N", "N", "N", "N", "N", "Ga", "Ga", "Ga", "Ga", "Ga", "Ga", "Ga", "N", "N", "N", "N", "N", "N", "N", "Al", "Al", "Al", "Al", "Al", "Al", "Al", "N", "N", "N", "N", "N", "N", "N", "Ga", "Ga", "Ga", "Ga", "Ga", "Ga", "Ga", "N", "N", "N", "N", "N", "N", "N", "Al", "Al", "Al", "Al", "Al", "Al", "Al", "N", "N", "N", "N", "N", "N", "N", "Ga", "Ga", "Ga", "Ga", "Ga", "Ga", "Ga", "Al", "Al", "N", "N", "N", "N", "N", "N", "Al", "Al", "Al", "N", "Al", "Al", "N", "N", "N", "N", "N", "Hf", "Ga", "Ga", "Ga", "Ga", "Ga", "N", "N", "Hf", "Ga", "Ga", "Ru", "Ru", "Ru", "Hf", "Hf", "Hf", "Ru", "Ru", "Ru", "Hf", "Hf", "Hf", "Ru", "Ru", "Ru", "Hf", "Hf", "Hf", "Ru", "Ru", "Ru", "Hf", "Hf", "Hf", "Ru", "Ru", "Ru", "Hf", "Hf", "Hf"], "cartesian_positions_angstrom": [[-6.699, -0.119, -15.489], [-1.872, 0.846, -15.435], [-5.127, 4.523, -15.357], [-4.461, 1.667, -14.691], [-6.085, -2.808, -14.535], [-2.972, 6.318, -14.515], [-4.127, -0.732, -13.89], [-2.594, 3.412, -13.8], [-7.229, 2.536, -13.789], [-3.927, 4.888, -13.21], [-6.448, 0.069, -12.804], [-1.783, 1.149, -12.544], [-5.276, 3.456, -12.392], [-3.06, -1.806, -11.851], [-1.586, 2.616, -10.646], [-6.33, -0.016, -10.629], [-0.009, 0.062, -10.528], [-4.566, -2.736, -10.6], [-3.061, -0.032, -10.563], [-3.208, 5.522, -10.402], [-4.749, 2.736, -10.463], [-1.637, 4.47, -10.021], [-6.244, -3.595, -9.94], [-6.363, 1.81, -9.897], [-3.157, 1.806, -9.881], [-4.771, -0.85, -9.872], [-1.453, -0.845, -9.72], [-4.675, 4.51, -9.663], [-1.574, 4.524, -7.972], [-6.294, 1.802, -7.909], [-6.261, -3.604, -7.923], [-4.712, -0.901, -7.929], [-3.146, 1.807, -7.91], [-1.556, -0.893, -7.804], [-4.715, 4.531, -7.778], [-1.561, 2.726, -7.356], [-6.313, -0.01, -7.348], [-6.263, -5.418, -7.31], [-3.11, 5.443, -7.3], [-4.721, 2.69, -7.296], [-3.141, 0.007, -7.304], [-4.725, -2.71, -7.294], [-4.715, -2.712, -5.412], [-6.292, -0.006, -5.447], [-3.148, 0.0, -5.419], [-4.716, 2.713, -5.412], [0.015, 0.012, -5.419], [-1.569, 2.721, -5.448], [-3.128, 5.445, -5.412], [-6.289, -3.624, -4.756], [-1.564, 4.531, -4.757], [-4.72, -0.9, -4.752], [-6.29, 1.808, -4.756], [-1.563, -0.905, -4.763], [-3.136, 1.817, -4.756], [-4.712, 4.539, -4.761], [-6.291, -3.632, -2.798], [-1.573, 4.54, -2.798], [-4.718, -0.908, -2.798], [-6.291, 1.816, -2.798], [-1.573, -0.908, -2.798], [-3.145, 1.816, -2.798], [-4.718, 4.54, -2.798], [-4.718, -2.724, -2.226], [-6.291, 0.0, -2.226], [-3.145, 0.0, -2.226], [-4.718, 2.724, -2.226], [0.0, 0.0, -2.226], [-1.573, 2.724, -2.226], [-3.145, 5.448, -2.226], [-4.718, -2.724, -0.334], [-6.291, 0.0, -0.334], [-3.145, 0.0, -0.334], [-4.718, 2.724, -0.334], [0.0, 0.0, -0.334], [-1.573, 2.724, -0.334], [-3.145, 5.448, -0.334], [-6.291, -3.632, 0.334], [-1.573, 4.54, 0.334], [-4.718, -0.908, 0.334], [-6.291, 1.816, 0.334], [-1.573, -0.908, 0.334], [-3.145, 1.816, 0.334], [-4.718, 4.54, 0.334], [-6.291, -3.632, 2.3], [-1.573, 4.54, 2.3], [-4.718, -0.908, 2.3], [-6.291, 1.816, 2.3], [-1.573, -0.908, 2.3], [-3.145, 1.816, 2.3], [-4.718, 4.54, 2.3], [-4.718, -2.724, 2.872], [-6.291, 0.0, 2.872], [-3.145, 0.0, 2.872], [-4.718, 2.724, 2.872], [0.0, 0.0, 2.872], [-1.573, 2.724, 2.872], [-3.145, 5.448, 2.872], [-4.712, -2.717, 4.768], [-6.285, -0.007, 4.768], [-3.155, -0.0, 4.764], [-4.715, 2.723, 4.76], [0.0, -0.001, 4.76], [-1.574, 2.723, 4.761], [-3.146, 5.445, 4.754], [-6.287, -3.628, 5.42], [-1.576, 4.541, 5.426], [-4.716, -0.908, 5.459], [-6.286, 1.813, 5.421], [-1.581, -0.912, 5.413], [-3.145, 1.814, 5.434], [-4.714, 4.537, 5.431], [-3.151, 5.453, 7.974], [-3.114, 0.015, 7.992], [-1.587, -0.915, 7.358], [-4.708, 4.531, 7.384], [-1.583, 4.545, 7.379], [-3.14, 1.815, 7.393], [-6.283, -3.63, 7.372], [-6.289, 1.815, 7.375], [-1.564, 2.731, 7.958], [-4.701, -2.76, 7.982], [-4.716, 2.719, 7.977], [-4.715, -0.907, 7.457], [-6.325, 0.01, 7.972], [-0.015, -0.008, 7.9], [-1.528, 2.734, 9.827], [-4.676, -2.814, 9.878], [-4.728, 2.711, 9.858], [-6.392, 0.04, 9.866], [-0.073, -0.038, 9.761], [-4.742, -0.903, 10.634], [-6.283, -3.73, 10.571], [-3.091, 1.955, 10.678], [-6.378, 1.873, 10.574], [-1.646, 4.506, 10.686], [-4.637, 4.476, 10.751], [-3.053, 0.045, 9.916], [-3.159, 5.488, 9.861], [-1.513, -0.929, 10.936], [-6.53, -2.335, 12.62], [-4.945, 1.985, 12.611], [-7.571, 3.113, 12.996], [-4.592, -0.598, 13.196], [-2.952, 3.816, 12.929], [-7.212, 0.359, 13.696], [-3.896, -3.266, 13.689], [-2.36, 1.154, 13.729], [-1.868, -1.503, 14.74], [-6.628, -2.417, 14.952], [-5.037, 2.176, 14.953], [-6.07, -5.124, 15.628], [-4.522, -0.572, 15.709], [-2.942, 3.965, 15.616], [-3.992, -3.294, 16.559], [-2.419, 1.242, 16.55], [-7.14, 0.333, 16.555], [-1.891, -1.486, 17.396], [-6.631, -2.396, 17.484], [-5.06, 2.17, 17.506], [-6.11, -5.119, 18.349], [-4.531, -0.565, 18.382], [-2.957, 3.98, 18.353], [-3.998, -3.27, 19.253], [-2.453, 1.241, 19.236], [-7.168, 0.328, 19.274], [-1.919, -1.478, 20.172], [-6.654, -2.384, 20.116], [-5.109, 2.164, 20.194], [-6.12, -5.126, 20.986], [-4.518, -0.56, 21.062], [-2.995, 3.973, 21.044]]}}, {"contact_face": "(110)", "contact_strains_percent": [6.5, -4.6], "area_angstrom2": 60.0, "formula": "Al28Ga34Hf25N63Ru24", "electron_barrier_eV": 1.44, "hole_barrier_eV": 2.74, "interface_energy_J_per_m2": 1.77, "rough_electron_barrier_at_the_opposite_face_eV": 1.18, "k_mesh": [6, 2, 1], "largest_force_eV_per_angstrom": 0.088, "relaxation_settled": true, "thickest_mixed_layer_angstrom": 0.4, "contact_atoms": 49, "contact_atoms_over_3.6_angstrom_from_the_semiconductors": 29, "structure_from_the_learned_potential": {"lattice_angstrom": [[0.0, 5.448, 0.0], [-11.009, -2.724, 0.0], [4.525, 2.666, 37.151]], "species": ["Ru", "Hf", "Hf", "Ru", "Ru", "Hf", "Ru", "Hf", "N", "Ru", "Ru", "Ru", "Ru", "Hf", "Hf", "Hf", "Hf", "N", "N", "N", "N", "N", "N", "N", "Ga", "Ga", "Ga", "Ga", "Ga", "Ga", "Ga", "N", "N", "N", "N", "N", "N", "N", "Al", "Al", "Al", "Al", "Al", "Al", "Al", "N", "N", "N", "N", "N", "N", "N", "Ga", "Ga", "Ga", "Ga", "Ga", "Ga", "Ga", "N", "N", "N", "N", "N", "N", "N", "Al", "Al", "Al", "Al", "Al", "Al", "Al", "N", "N", "N", "N", "N", "N", "N", "Ga", "Ga", "Ga", "Ga", "Ga", "Ga", "Ga", "N", "N", "N", "N", "N", "N", "N", "Al", "Al", "Al", "Al", "Al", "Al", "Al", "N", "N", "N", "N", "N", "N", "N", "Ga", "Ga", "Ga", "Ga", "Ga", "Ga", "Ga", "Al", "Al", "N", "N", "N", "N", "N", "N", "Al", "Al", "Al", "N", "Al", "Al", "N", "Ga", "N", "N", "N", "N", "Ga", "Ga", "Ga", "Hf", "Ga", "Ga", "N", "Ru", "Hf", "Hf", "Ru", "Ru", "Hf", "Hf", "Ru", "Ru", "Ru", "Hf", "Ru", "Ru", "Hf", "Hf", "Hf", "Ru", "Ru", "Ru", "Ru", "Hf", "Hf", "Hf", "Hf", "Ru", "Ru", "Ru", "Ru", "Hf", "Hf", "Hf", "Hf"], "cartesian_positions_angstrom": [[-1.408, 0.943, -14.943], [-4.185, 1.561, -14.926], [-1.398, 3.667, -14.89], [-4.199, 4.272, -14.923], [-6.95, 2.187, -14.879], [-6.97, -0.55, -14.841], [-9.686, 0.23, -14.853], [-9.677, 2.958, -14.81], [-4.158, 1.538, -12.863], [-2.488, 2.808, -12.727], [0.002, 4.811, -12.732], [-8.359, -1.552, -12.681], [-5.824, 0.276, -12.677], [-2.85, -0.059, -12.55], [0.008, 2.06, -12.431], [-8.288, 1.196, -12.412], [-5.499, 3.087, -12.43], [-9.442, -0.042, -10.735], [-7.872, 2.65, -10.7], [-1.518, 2.691, -10.61], [-0.013, 0.038, -10.588], [-6.291, 0.01, -10.538], [-3.113, 0.01, -10.452], [-4.776, 2.791, -10.42], [-7.847, -0.956, -9.939], [-3.153, 1.857, -9.892], [-1.54, 4.513, -9.883], [-9.496, 1.828, -9.879], [-6.296, 1.787, -9.806], [-4.71, -0.849, -9.803], [-0.015, 1.778, -9.732], [-7.871, -0.924, -7.967], [-9.437, 1.799, -7.943], [-3.137, 1.834, -7.917], [-1.556, 4.531, -7.916], [-6.312, 1.814, -7.882], [-11.0, -0.913, -7.857], [-4.72, -0.886, -7.867], [-3.136, 0.015, -7.325], [-4.715, 2.732, -7.32], [-7.871, 2.725, -7.318], [-6.299, -0.006, -7.308], [-9.413, -0.007, -7.311], [-1.591, 2.734, -7.293], [-0.002, 5.421, -7.294], [-9.43, 0.002, -5.44], [-6.303, -0.002, -5.431], [-7.873, 2.728, -5.442], [-3.139, 0.004, -5.438], [-4.721, 2.723, -5.436], [0.004, -0.004, -5.428], [-1.572, 2.725, -5.423], [-11.007, -0.907, -4.752], [-7.864, -0.91, -4.745], [-9.434, 1.815, -4.746], [-4.717, -0.906, -4.76], [-6.293, 1.818, -4.757], [-1.577, 4.543, -4.747], [-3.15, 1.816, -4.751], [-11.009, -0.908, -2.798], [-7.864, -0.908, -2.798], [-9.436, 1.816, -2.798], [-4.718, -0.908, -2.798], [-6.291, 1.816, -2.798], [-1.573, 4.54, -2.798], [-3.145, 1.816, -2.798], [-9.436, 0.0, -2.226], [-6.291, 0.0, -2.226], [-7.864, 2.724, -2.226], [-3.145, 0.0, -2.226], [-4.718, 2.724, -2.226], [0.0, 0.0, -2.226], [-1.573, 2.724, -2.226], [-9.436, 0.0, -0.334], [-6.291, 0.0, -0.334], [-7.864, 2.724, -0.334], [-3.145, 0.0, -0.334], [-4.718, 2.724, -0.334], [0.0, 0.0, -0.334], [-1.573, 2.724, -0.334], [-11.009, -0.908, 0.334], [-7.864, -0.908, 0.334], [-9.436, 1.816, 0.334], [-4.718, -0.908, 0.334], [-6.291, 1.816, 0.334], [-1.573, 4.54, 0.334], [-3.145, 1.816, 0.334], [-11.009, -0.908, 2.3], [-7.864, -0.908, 2.3], [-9.436, 1.816, 2.3], [-4.718, -0.908, 2.3], [-6.291, 1.816, 2.3], [-1.573, 4.54, 2.3], [-3.145, 1.816, 2.3], [-9.436, 0.0, 2.872], [-6.291, 0.0, 2.872], [-7.864, 2.724, 2.872], [-3.145, 0.0, 2.872], [-4.718, 2.724, 2.872], [0.0, 0.0, 2.872], [-1.573, 2.724, 2.872], [-9.448, -0.001, 4.787], [-6.295, 0.009, 4.766], [-7.865, 2.729, 4.766], [-3.137, -0.005, 4.773], [-4.717, 2.722, 4.77], [-0.004, 0.0, 4.782], [-1.57, 2.722, 4.776], [-11.02, -0.915, 5.45], [-7.861, -0.906, 5.42], [-9.433, 1.826, 5.428], [-4.721, -0.902, 5.39], [-6.298, 1.824, 5.412], [-1.569, 4.529, 5.438], [-3.14, 1.814, 5.409], [-9.421, 0.013, 7.908], [-4.718, 2.739, 7.881], [-6.287, 1.84, 7.388], [-7.842, -0.89, 7.384], [-1.581, 4.51, 7.421], [-0.026, 1.798, 7.468], [-4.724, -0.906, 7.351], [-9.418, 1.839, 7.398], [-0.003, -0.053, 7.991], [-7.842, 2.76, 7.983], [-6.269, 0.034, 7.945], [-3.159, 1.803, 7.393], [-1.618, 2.709, 8.024], [-3.159, -0.02, 7.94], [-0.012, 5.29, 9.911], [-9.296, 1.778, 10.616], [-7.8, 2.819, 9.896], [-6.181, 0.052, 9.83], [-1.755, 2.658, 9.984], [-3.257, -0.051, 9.821], [-3.524, 1.78, 10.443], [-4.75, -1.236, 10.374], [-7.78, -0.73, 10.559], [-10.983, -0.964, 10.627], [-1.732, 4.542, 10.723], [-6.434, 1.773, 10.837], [-9.39, 0.023, 9.771], [-2.342, 5.006, 13.188], [-8.011, 3.427, 13.033], [-2.294, 2.285, 13.03], [-8.015, 0.71, 12.982], [0.342, 1.56, 13.258], [0.291, 4.29, 13.113], [-5.136, 5.581, 12.972], [-4.979, 2.865, 12.734], [-9.254, 2.507, 15.34], [-1.048, 3.243, 15.401], [-9.272, -0.199, 15.355], [-3.827, 1.203, 15.287], [-6.5, 4.528, 15.203], [-3.781, 3.899, 15.313], [-6.514, 1.816, 15.268], [-1.064, 5.965, 15.394], [-2.439, 4.938, 17.652], [0.354, 1.514, 17.65], [-5.174, 2.874, 17.618], [-7.877, 0.806, 17.607], [-2.433, 2.217, 17.672], [0.344, 4.235, 17.669], [-5.158, 0.151, 17.646], [-7.888, 3.528, 17.644], [-1.055, 3.206, 19.92], [-9.268, 2.536, 19.893], [-3.799, 1.176, 19.939], [-6.52, 4.577, 19.924], [-1.035, 5.94, 19.965], [-9.278, -0.194, 19.952], [-3.788, 3.904, 19.994], [-6.533, 1.847, 19.976]]}, "structure_relaxed_in_r2scan": {"lattice_angstrom": [[0.0, 5.448, 0.0], [-11.009, -2.724, 0.0], [4.511, 2.629, 37.121]], "species": ["Ru", "Hf", "Hf", "Ru", "Ru", "Hf", "Ru", "Hf", "N", "Ru", "Ru", "Ru", "Ru", "Hf", "Hf", "Hf", "Hf", "N", "N", "N", "N", "N", "N", "N", "Ga", "Ga", "Ga", "Ga", "Ga", "Ga", "Ga", "N", "N", "N", "N", "N", "N", "N", "Al", "Al", "Al", "Al", "Al", "Al", "Al", "N", "N", "N", "N", "N", "N", "N", "Ga", "Ga", "Ga", "Ga", "Ga", "Ga", "Ga", "N", "N", "N", "N", "N", "N", "N", "Al", "Al", "Al", "Al", "Al", "Al", "Al", "N", "N", "N", "N", "N", "N", "N", "Ga", "Ga", "Ga", "Ga", "Ga", "Ga", "Ga", "N", "N", "N", "N", "N", "N", "N", "Al", "Al", "Al", "Al", "Al", "Al", "Al", "N", "N", "N", "N", "N", "N", "N", "Ga", "Ga", "Ga", "Ga", "Ga", "Ga", "Ga", "Al", "Al", "N", "N", "N", "N", "N", "N", "Al", "Al", "Al", "N", "Al", "Al", "N", "Ga", "N", "N", "N", "N", "Ga", "Ga", "Ga", "Hf", "Ga", "Ga", "N", "Ru", "Hf", "Hf", "Ru", "Ru", "Hf", "Hf", "Ru", "Ru", "Ru", "Hf", "Ru", "Ru", "Hf", "Hf", "Hf", "Ru", "Ru", "Ru", "Ru", "Hf", "Hf", "Hf", "Hf", "Ru", "Ru", "Ru", "Ru", "Hf", "Hf", "Hf", "Hf"], "cartesian_positions_angstrom": [[-1.355, 0.971, -14.992], [-4.164, 1.574, -14.9], [-1.366, 3.693, -14.919], [-4.158, 4.288, -14.983], [-6.946, 2.215, -14.927], [-6.933, -0.521, -14.857], [-9.652, 0.242, -14.914], [-9.656, 2.971, -14.856], [-4.131, 1.547, -12.852], [-2.438, 2.839, -12.766], [0.032, 4.796, -12.777], [-8.349, -1.53, -12.718], [-5.856, 0.292, -12.68], [-2.841, -0.037, -12.53], [0.02, 2.075, -12.481], [-8.3, 1.231, -12.451], [-5.422, 3.106, -12.438], [-9.439, -0.031, -10.686], [-7.878, 2.652, -10.687], [-1.532, 2.698, -10.58], [-0.014, 0.032, -10.565], [-6.275, 0.008, -10.483], [-3.104, 0.013, -10.434], [-4.78, 2.788, -10.406], [-7.849, -0.949, -9.946], [-3.15, 1.86, -9.89], [-1.532, 4.512, -9.872], [-9.496, 1.828, -9.889], [-6.307, 1.795, -9.817], [-4.703, -0.849, -9.799], [-0.01, 1.785, -9.762], [-7.874, -0.926, -7.947], [-9.436, 1.804, -7.928], [-3.143, 1.831, -7.894], [-1.56, 4.532, -7.887], [-6.313, 1.818, -7.866], [-11.003, -0.911, -7.861], [-4.715, -0.889, -7.844], [-3.136, 0.014, -7.319], [-4.718, 2.731, -7.319], [-7.871, 2.726, -7.318], [-6.301, -0.006, -7.317], [-9.417, -0.006, -7.321], [-1.588, 2.731, -7.3], [-0.001, 5.427, -7.304], [-9.432, 0.002, -5.433], [-6.302, -0.003, -5.424], [-7.872, 2.727, -5.429], [-3.139, 0.003, -5.421], [-4.721, 2.721, -5.422], [0.006, -0.002, -5.422], [-1.57, 2.723, -5.414], [-11.006, -0.908, -4.758], [-7.864, -0.909, -4.753], [-9.434, 1.814, -4.753], [-4.718, -0.907, -4.765], [-6.294, 1.816, -4.762], [-1.574, 4.541, -4.755], [-3.149, 1.816, -4.755], [-11.009, -0.908, -2.798], [-7.864, -0.908, -2.798], [-9.436, 1.816, -2.798], [-4.718, -0.908, -2.798], [-6.291, 1.816, -2.798], [-1.573, 4.54, -2.798], [-3.145, 1.816, -2.798], [-9.436, 0.0, -2.226], [-6.291, 0.0, -2.226], [-7.864, 2.724, -2.226], [-3.145, 0.0, -2.226], [-4.718, 2.724, -2.226], [0.0, 0.0, -2.226], [-1.573, 2.724, -2.226], [-9.436, 0.0, -0.334], [-6.291, 0.0, -0.334], [-7.864, 2.724, -0.334], [-3.145, 0.0, -0.334], [-4.718, 2.724, -0.334], [0.0, 0.0, -0.334], [-1.573, 2.724, -0.334], [-11.009, -0.908, 0.334], [-7.864, -0.908, 0.334], [-9.436, 1.816, 0.334], [-4.718, -0.908, 0.334], [-6.291, 1.816, 0.334], [-1.573, 4.54, 0.334], [-3.145, 1.816, 0.334], [-11.009, -0.908, 2.3], [-7.864, -0.908, 2.3], [-9.436, 1.816, 2.3], [-4.718, -0.908, 2.3], [-6.291, 1.816, 2.3], [-1.573, 4.54, 2.3], [-3.145, 1.816, 2.3], [-9.436, 0.0, 2.872], [-6.291, 0.0, 2.872], [-7.864, 2.724, 2.872], [-3.145, 0.0, 2.872], [-4.718, 2.724, 2.872], [0.0, 0.0, 2.872], [-1.573, 2.724, 2.872], [-9.447, 0.0, 4.782], [-6.295, 0.01, 4.757], [-7.864, 2.73, 4.759], [-3.136, -0.004, 4.763], [-4.716, 2.72, 4.759], [-0.005, 0.001, 4.776], [-1.57, 2.721, 4.767], [-11.022, -0.914, 5.458], [-7.86, -0.906, 5.426], [-9.432, 1.828, 5.433], [-4.722, -0.905, 5.397], [-6.295, 1.825, 5.422], [-1.571, 4.528, 5.443], [-3.142, 1.813, 5.418], [-9.421, 0.013, 7.92], [-4.713, 2.743, 7.918], [-6.288, 1.844, 7.386], [-7.844, -0.89, 7.38], [-1.582, 4.509, 7.413], [-0.026, 1.8, 7.454], [-4.727, -0.901, 7.34], [-9.415, 1.839, 7.393], [-0.004, -0.054, 7.997], [-7.841, 2.759, 8.004], [-6.272, 0.036, 7.956], [-3.152, 1.804, 7.382], [-1.619, 2.708, 8.042], [-3.162, -0.018, 7.949], [-0.015, 5.29, 9.896], [-9.302, 1.785, 10.655], [-7.784, 2.81, 9.916], [-6.197, 0.056, 9.83], [-1.755, 2.649, 9.992], [-3.269, -0.049, 9.815], [-3.574, 1.804, 10.435], [-4.766, -1.248, 10.384], [-7.796, -0.727, 10.598], [-10.972, -0.973, 10.628], [-1.74, 4.556, 10.743], [-6.456, 1.74, 10.903], [-9.398, 0.024, 9.769], [-2.354, 4.999, 13.19], [-7.995, 3.41, 13.037], [-2.292, 2.272, 12.992], [-8.022, 0.684, 12.953], [0.362, 1.554, 13.237], [0.289, 4.279, 13.109], [-5.045, 5.586, 12.959], [-4.965, 2.867, 12.756], [-9.246, 2.496, 15.334], [-1.024, 3.233, 15.392], [-9.256, -0.205, 15.341], [-3.801, 1.175, 15.294], [-6.501, 4.52, 15.205], [-3.77, 3.875, 15.312], [-6.496, 1.798, 15.266], [-1.046, 5.964, 15.387], [-2.418, 4.914, 17.627], [0.369, 1.504, 17.629], [-5.152, 2.855, 17.581], [-7.867, 0.797, 17.579], [-2.411, 2.196, 17.66], [0.36, 4.226, 17.65], [-5.143, 0.13, 17.619], [-7.876, 3.521, 17.615], [-1.034, 3.194, 19.877], [-9.256, 2.52, 19.846], [-3.786, 1.155, 19.885], [-6.504, 4.564, 19.864], [-1.024, 5.921, 19.945], [-9.267, -0.204, 19.919], [-3.776, 3.882, 19.957], [-6.51, 1.838, 19.93]]}}], "notes_on_the_results": {"notes": ["in 1 of its 2 cells the two crystals have mixed, so the interface isn't abrupt: the barrier there is that of the mixed layer found, and not of the contact's own crystal and face, and the interface energy includes the heat of that reaction, as far as this thin cell and short search let it go", "the search could add or remove atoms at the chemical potentials given, as if from a reservoir, and the interface energy includes what that gained; had the two crystals been their only source, with pure elements left over or the alloy's proportions shifted, the same cells would give 1.95 J/m², or less if those elements reacted in turn"]}, "run_times": ["structure search with the learned potential PET-MAD, 3 runs (160 to 174 atoms): 778 to 932 s each on 16 vCPUs (AMD EPYC).", "r²SCAN relaxation in our DFT code, 2 runs (172 to 174 atoms): 383 to 693 s each on 16 vCPUs (AMD EPYC).", "r²SCAN single point in our DFT code (172 atoms): 1,268 s on 16 vCPUs (AMD EPYC).", "r²SCAN single point in our DFT code (174 atoms): 220 s on 16 vCPUs (AMD EPYC)."]}